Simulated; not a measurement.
{"formula": "TiIr3", "space_group": "Pm-3m", "property": "phonon-limited electrical resistivity", "method": {"name": "Harmonic phonons and their coupling to the electrons by linear response in PBEsol, with spin–orbit coupling, and then the Boltzmann equation, whose result our own script scales to the converged plasma energy", "program": "dft", "known_error": "In our tests on 16 heavy metals it gave 0.6 to 1.3 times the measured resistivities, and typically 0.85 times."}, "notes": ["The mesh of phonons stands for a supercell 13 Å wide. The electrons' smearing of 0.4 eV, with which the phonons were calculated, can hide a weak charge-density wave. For the sums over the Fermi surface, the phonons and their coupling were interpolated onto a much denser mesh.", "The wire is a square one along an edge of the cubic cell, whose walls scatter every electron diffusely. Wires in other directions may differ: in our two tests on cubic metals, they gave up to 7% more in NiAl, and about twice as much in ReO₃.", "In our tests on 19 superconductors, which were without spin–orbit coupling, λ in PBEsol missed the value inferred from experiment by a factor of 1.4 on average.", "It's in PBEsol since the DFT code's linear response in r²SCAN doesn't take spin–orbit coupling."], "caution": "Some of these results are doubtful; see the notes after them.", "structure": {"cell": {"a": 3.851}, "sites": [["Ti", "1a", 0, 0, 0], ["Ir", "3c", 0, 0.5, 0.5]], "relaxed_in": "r²SCAN", "starting_structure": "a measured one from the Crystallography Open Database"}, "values": {"resistivity_300K_microohm_cm": 13, "resistivity_rise_300K_percent_per_K": 0.37, "resistivity_77K_microohm_cm": 1.8, "resistivity_of_8nm_wire_along_best_of_three_axes_300K_microohm_cm": 24, "current_weighted_mean_free_path_300K_nm": 7.5, "drude_lifetime_300K_fs": 12, "electronic_thermal_conductivity_by_wiedemann_franz_300K_W_per_m_K": 57, "plasma_energy_eV": 5.6, "root_mean_square_fermi_speed_1e6_m_per_s": 0.5, "states_of_both_spins_at_fermi_level_per_eV_per_atom": 0.69, "electron_phonon_coupling_lambda": 0.38, "transport_electron_phonon_coupling": 0.38, "phonon_energy_below_which_half_of_the_transport_coupling_lies_meV": 19, "phonon_energy_below_which_half_of_the_resistivity_at_77K_lies_meV": 18}, "ground_state": {"method": "r²SCAN", "program": "dft", "energy_above_hull_meV_per_atom": 0, "magnetic_order": "none"}, "notes_on_the_results": {"notes": ["The values aren't for the structure given, but for the one to which it relaxes again in PBEsol without spin–orbit coupling, where its volume is 1.4% smaller.", "In μΩ cm, the resistivity is 1207 times the transport coupling, λ_tr, over the square of the plasma energy in eV, times 0.95 for how fully 300 K excites the phonons, and times 0.95 for the rest: the current favours the states that scatter least, and the bands change within kT of the Fermi level. The rise with temperature and the value at 77 K are by Ziman's formula, which at 77 K lay 10 to 80% above the full Boltzmann equation in our tests.", "The mean free path isn't scaled to the converged plasma energy, and its convergence with the mesh for the Fermi surface wasn't checked. With an eighth of the points on the mesh for the Fermi surface, the resistivity comes out 5% higher, and the wire's differs by 4%. The full mesh's density of states is within 3% of the converged one. The phonons' own mesh wasn't refined.", "The remaining notes are on the crystal's structure and ground state.", "Learned potentials relaxed some other structures of this formula and put them higher, and DFT didn't calculate them, so one may still be lower."]}, "run_times": {"this_property": ["PBEsol single point (4 atoms, 256 k-points): 2 s on 4 vCPUs (AMD EPYC 9R45).", "PBEsol relaxation, 2 runs (4 atoms): 4 s (686 k-points, 5 steps) and 7 s (3,456 k-points, 4 steps) on 4 vCPUs (AMD EPYC 9R45).", "PBEsol+SOC DFPT electron–phonon coupling with its ground state, Boltzmann resistivity and Eliashberg equations (4 atoms, 864 k-points, 32-point q-mesh, 16,384-point fine k- and q-mesh): 16 min on 60 vCPUs (AMD EPYC).", "Together these used 16 vCPU-hours."]}}